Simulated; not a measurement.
{"material": "amorphous SiO₂/largely crystalline HfO₂ with an oxide layer of 75% Al and 25% P", "family": "dipole layers between amorphous silica and largely crystalline hafnia", "design": {"dopant": "Al", "codopant": "P", "share": 25}, "added_cations_1e14_per_cm2": {"Al": 5.44, "P": 1.81}, "method": "Learned potentials made this structure. NEP89 quenched the two films, and PET-MAD relaxed them, and then, with every mass set to 25 u, melted the middle of the stack at 5000 K, held it at 3200 K for 4.5 ps, cooled it to 1400 K in 9 ps and then to 100 K, and relaxed it. r²SCAN at 500 eV (PAW, Γ point, dipole correction) then relaxed it for up to 12 steps, towards 0.12 eV/Å. Atoms tagged 0 stayed where the potentials put them, and those tagged 2 moved as one body. The undoped stacks' and crystalline oxides' values were calculated beforehand in the DFT code, with the same PAW files. A threshold shift is the vacuum step of a blank, which is the same stack with a layer of HfO₂, less this stack's. In trials with P alone, no chain of bonds joined the silica to the hafnia in 3 of 16 cells. The shift of such a cell is that of two separate faces with the oxide between them, and not of a bonded gate stack.", "check_against_measurements": "This method missed its check: for six elements, differences between mean shifts were 0.32 V off, where 0.25 was allowed and predicting no change gives 0.44. That supports a large change's direction, and not its size. The other quantities are unchecked. Measured with Al alone, in other stacks: +40 mV for each 10¹⁴/cm² (Suarez-Segovia et al., IEEE Electron Device Letters), and +0.12 V for 0.56 nm of its oxide (Zheng et al., IEEE Transactions on Electron Devices, 2022). No measured shift was compared for P.", "limits": "There is no silicon channel, gate metal or fixed charge, and the layer was put at the interface by hand. The potentials have no explicit long-range electrostatics. PET-MAD's energies favour large dipoles more than r²SCAN's do, so it probably exaggerates differences between layers. The slab's free faces can set its gap. The melt's height is fixed by an assumed volume for each oxide, which the added thickness mostly repeats.", "note": "This is one small glass. Its step scatters from glass to glass by 0.6 to 1.2 V, depending on the layer, so only the mean of many is a prediction. A state's shares are as the DFT code divides it among the atoms, and another division would give other shares.", "zero_of_the_shifts": "The blank only adds HfO₂ to HfO₂, which should shift nothing, yet its vacuum step lies 0.26 ± 0.05 V from that of the stack with no layer, for an unknown cause. So the zero of these shifts is unsure by about that much, and those from the blank were mostly more negative than the measured ones.", "threshold_shift_of_all_cells_V": {"mean": 0.041, "standard_error": 0.094, "cells": 127, "mean_from_the_stack_with_no_layer": 0.302}, "r2SCAN": {"vacuum_step_hafnia_less_silica_eV": -0.366, "slab_gap_eV": 4.104, "highest_filled_state_shares": {"Si": 0.0, "O": 0.95, "Hf": 0.05, "P": 0.0, "Al": 0.0}, "lowest_empty_state_shares": {"Si": 0.0, "O": 0.38, "Hf": 0.61, "P": 0.01, "Al": 0.0}, "threshold_shift_V": -0.595, "largest_force_left_eV_per_angstrom": 0.068, "dopants": {"Al": {"effective_coordination_number": 4.2, "oxygen_bond_angstrom": 1.795, "share_of_its_oxygens_on_Si": 0.3, "share_of_its_oxygens_on_Hf": 0.7}, "P": {"effective_coordination_number": 3.92, "oxygen_bond_angstrom": 1.536, "share_of_its_oxygens_on_Si": 0.25, "share_of_its_oxygens_on_Hf": 0.62}}, "Si_O_Si_bridges": 42, "oxygens_on_one_Si": 11, "O_O_bonds": 0}, "structure_from_the_learned_potentials": {"cell_angstrom": [10.5, 10.5, 29.0], "elements": "Si O Si O O Si Si O Si O O O O Si O Si O O O O Si O Si O O Si Si Si O O O O Si O O Si O O O Si O O O Si O Si O O O O O O O Si Si O O O O O O O Si Si Si O Si O O Si O O Hf Hf Hf Hf Hf O O O Hf Hf O Hf Hf O O O O O O Hf O O O O O O Hf Hf O Hf O O O O O O Hf O O O Hf O Hf O Hf Hf O O O O O Hf O Hf O O O O O Hf Hf O Hf Hf O O O O O O O O O O O P O O Al Al Al Al O O O P Al Al O O O O O O", "tags": "1111001010010000000001011110000101010010101000101011001100011111111100112221222221112211211212121111121211121212221211212212121212211221211121221111111111111111111111", "positions_angstrom": [[7.889, 5.15, 8.922], [4.102, 1.234, 12.365], [1.624, 9.118, 11.937], [1.199, 1.766, 15.511], [0.617, 8.298, 5.855], [5.634, 7.336, 8.535], [4.707, 0.67, 13.799], [6.863, 6.361, 8.985], [8.84, 6.628, 14.248], [8.092, 10.269, 7.931], [0.619, 5.64, 5.99], [4.831, 7.902, 9.822], [3.835, 1.949, 5.364], [0.667, 4.243, 6.82], [4.625, 6.351, 7.709], [8.202, 0.136, 6.336], [4.425, 3.103, 7.606], [7.179, 9.641, 5.524], [0.771, 4.534, 8.419], [8.822, 2.155, 8.565], [4.677, 1.736, 8.444], [7.999, 4.315, 10.34], [8.435, 2.931, 7.198], [1.973, 0.645, 10.203], [5.719, 4.385, 14.73], [2.734, 6.594, 13.173], [3.414, 0.705, 10.99], [1.352, 7.004, 6.45], [7.817, 1.752, 6.213], [5.42, 7.312, 5.363], [9.778, 3.491, 6.498], [3.372, 9.478, 11.444], [3.579, 0.453, 6.007], [8.722, 1.992, 11.69], [2.006, 3.444, 6.388], [4.648, 8.2, 11.398], [9.753, 10.49, 5.856], [1.272, 7.04, 8.084], [5.958, 8.771, 12.014], [5.799, 8.831, 5.929], [8.211, 9.539, 15.084], [2.869, 7.014, 5.902], [1.744, 7.855, 12.88], [7.788, 0.97, 8.979], [6.238, 1.427, 8.768], [0.658, 9.84, 6.352], [9.259, 5.98, 8.615], [2.009, 0.063, 5.798], [0.488, 6.12, 10.578], [0.725, 9.852, 7.961], [9.966, 0.248, 10.17], [7.536, 0.245, 10.405], [3.978, 0.544, 7.585], [3.627, 3.347, 6.21], [0.369, 5.477, 12.07], [1.106, 8.775, 10.422], [5.976, 8.555, 7.522], [4.214, 4.76, 5.611], [7.401, 4.099, 7.721], [1.878, 5.306, 12.627], [9.96, 6.293, 13.132], [4.132, 1.689, 9.955], [8.584, 3.577, 11.668], [0.348, 5.996, 8.979], [8.836, 0.419, 11.324], [6.219, 10.467, 13.821], [0.824, 10.137, 9.569], [10.087, 4.066, 11.96], [4.566, 9.791, 5.446], [4.319, 6.324, 6.106], [0.774, 10.248, 12.656], [4.0, 6.946, 12.191], [7.043, 4.514, 22.105], [9.63, 2.761, 23.204], [4.38, 9.763, 23.197], [4.877, 3.017, 16.423], [9.632, 9.76, 23.201], [8.483, 1.014, 23.629], [5.634, 6.262, 21.621], [2.912, 6.263, 21.816], [1.796, 4.514, 22.108], [6.246, 6.339, 18.983], [6.071, 8.358, 16.246], [0.028, 2.851, 19.549], [9.629, 6.259, 23.203], [5.674, 4.516, 23.58], [9.795, 4.94, 18.777], [4.379, 3.029, 18.577], [0.424, 8.016, 23.57], [3.482, 1.495, 16.672], [4.392, 0.218, 19.274], [1.796, 8.014, 22.1], [3.534, 10.27, 14.366], [8.482, 4.514, 23.632], [1.802, 10.334, 17.892], [0.423, 4.509, 23.578], [0.528, 9.655, 15.238], [9.173, 1.25, 14.243], [2.208, 10.368, 15.872], [3.018, 1.426, 18.642], [9.723, 0.874, 19.385], [7.045, 8.009, 22.102], [5.026, 8.132, 18.505], [2.909, 2.766, 21.82], [7.448, 9.892, 18.021], [6.364, 1.691, 17.232], [1.768, 6.085, 17.552], [0.385, 2.756, 21.622], [6.258, 2.904, 19.199], [8.164, 6.26, 21.81], [3.038, 4.099, 16.155], [5.631, 2.772, 21.62], [7.047, 1.014, 22.102], [2.909, 9.764, 21.808], [0.552, 9.756, 19.351], [5.672, 1.015, 23.569], [7.299, 0.902, 15.458], [6.02, 9.726, 19.503], [8.483, 8.006, 23.629], [1.504, 4.449, 20.043], [8.159, 2.765, 21.815], [3.233, 8.017, 23.627], [6.994, 1.072, 19.892], [4.38, 2.765, 23.206], [1.475, 8.001, 19.952], [1.794, 1.013, 22.102], [6.952, 7.899, 19.997], [3.233, 1.012, 23.628], [9.871, 8.612, 18.207], [0.382, 9.765, 21.616], [5.674, 8.014, 23.573], [8.417, 8.391, 16.874], [8.535, 4.526, 17.281], [3.232, 4.517, 23.637], [4.382, 6.264, 23.206], [0.872, 6.15, 19.262], [5.632, 9.759, 21.613], [8.952, 1.109, 16.739], [10.196, 3.698, 16.213], [6.772, 4.675, 19.993], [0.389, 6.259, 21.623], [8.441, 2.89, 18.599], [0.423, 1.009, 23.576], [8.156, 9.761, 21.82], [5.274, 1.849, 14.785], [7.702, 2.987, 15.27], [3.018, 6.464, 14.711], [7.151, 4.13, 14.394], [6.426, 4.272, 17.526], [8.715, 9.83, 12.533], [9.926, 10.146, 13.974], [1.51, 3.246, 16.446], [2.984, 5.878, 16.329], [7.176, 9.034, 13.274], [1.592, 1.132, 20.067], [1.354, 2.733, 18.101], [9.437, 7.176, 15.621], [4.779, 7.986, 16.941], [9.953, 2.004, 15.599], [8.262, 1.002, 18.382], [7.65, 7.391, 13.548], [4.596, 6.408, 16.996], [8.118, 5.245, 14.93], [3.513, 8.667, 16.517], [7.754, 6.52, 17.71], [7.486, 3.958, 12.884]]}, "structure_after_r2SCAN": {"cell_angstrom": [10.5, 10.5, 29.0], "elements": "Si O Si O O Si Si O Si O O O O Si O Si O O O O Si O Si O O Si Si Si O O O O Si O O Si O O O Si O O O Si O Si O O O O O O O Si Si O O O O O O O Si Si Si O Si O O Si O O Hf Hf Hf Hf Hf O O O Hf Hf O Hf Hf O O O O O O Hf O O O O O O Hf Hf O Hf O O O O O O Hf O O O Hf O Hf O Hf Hf O O O O O Hf O Hf O O O O O Hf Hf O Hf Hf O O O O O O O O O O O P O O Al Al Al Al O O O P Al Al O O O O O O", "tags": "1111001010010000000001011110000101010010101000101011001100011111111100112221222221112211211212121111121211121212221211212212121212211221211121221111111111111111111111", "positions_angstrom": [[7.923, 5.184, 8.881], [4.254, 1.322, 12.304], [1.734, 9.186, 11.903], [1.464, 2.013, 15.363], [0.617, 8.298, 5.855], [5.634, 7.336, 8.535], [4.939, 0.834, 13.736], [6.863, 6.361, 8.985], [9.035, 6.786, 14.211], [8.092, 10.269, 7.931], [0.619, 5.64, 5.99], [4.909, 7.984, 9.815], [3.835, 1.949, 5.364], [0.667, 4.243, 6.82], [4.625, 6.351, 7.709], [8.202, 0.136, 6.336], [4.425, 3.103, 7.606], [7.179, 9.641, 5.524], [0.771, 4.534, 8.419], [8.822, 2.155, 8.565], [4.677, 1.736, 8.444], [8.132, 4.375, 10.282], [8.435, 2.931, 7.198], [2.055, 0.672, 10.165], [5.919, 4.612, 14.631], [2.865, 6.682, 13.121], [3.48, 0.777, 10.99], [1.352, 7.004, 6.45], [7.817, 1.752, 6.213], [5.42, 7.312, 5.363], [9.778, 3.491, 6.498], [3.467, 9.552, 11.417], [3.579, 0.453, 6.007], [8.744, 2.092, 11.645], [2.006, 3.444, 6.388], [4.759, 8.289, 11.392], [9.753, 10.49, 5.856], [1.272, 7.04, 8.084], [6.052, 8.861, 12.039], [5.799, 8.831, 5.929], [8.504, 9.724, 15.026], [2.869, 7.014, 5.902], [1.846, 7.917, 12.831], [7.788, 0.97, 8.979], [6.238, 1.427, 8.768], [0.658, 9.84, 6.352], [9.278, 6.028, 8.551], [2.009, 0.063, 5.798], [0.55, 6.154, 10.546], [0.725, 9.852, 7.961], [10.053, 0.36, 10.151], [7.612, 0.273, 10.418], [3.978, 0.544, 7.585], [3.627, 3.347, 6.21], [0.495, 5.528, 12.044], [1.161, 8.826, 10.414], [5.976, 8.555, 7.522], [4.214, 4.76, 5.611], [7.401, 4.099, 7.721], [2.006, 5.378, 12.606], [10.092, 6.379, 13.068], [4.14, 1.786, 9.941], [8.712, 3.678, 11.623], [0.355, 6.003, 8.965], [8.927, 0.522, 11.305], [6.456, 10.644, 13.76], [0.88, 10.18, 9.559], [10.233, 4.104, 11.937], [4.566, 9.791, 5.446], [4.319, 6.324, 6.106], [0.955, 10.349, 12.634], [4.104, 7.008, 12.112], [7.479, 4.852, 21.949], [10.067, 3.099, 23.047], [4.816, 10.101, 23.04], [5.158, 3.278, 16.274], [10.069, 10.098, 23.045], [8.92, 1.352, 23.473], [6.07, 6.6, 21.464], [3.348, 6.601, 21.66], [2.233, 4.852, 21.951], [6.573, 6.687, 18.985], [6.323, 8.642, 16.157], [0.379, 3.192, 19.413], [10.066, 6.598, 23.047], [6.11, 4.855, 23.424], [10.139, 5.219, 18.676], [4.696, 3.359, 18.428], [0.86, 8.354, 23.413], [3.755, 1.762, 16.532], [4.765, 0.613, 19.181], [2.233, 8.352, 21.944], [3.793, 10.414, 14.321], [8.918, 4.852, 23.475], [2.145, 10.624, 17.802], [0.859, 4.847, 23.421], [0.754, 9.86, 15.233], [9.428, 1.426, 14.134], [2.451, 10.612, 15.794], [3.354, 1.762, 18.499], [10.106, 1.181, 19.252], [7.482, 8.347, 21.945], [5.339, 8.446, 18.433], [3.346, 3.104, 21.664], [7.815, 10.191, 17.859], [6.615, 1.923, 17.116], [2.052, 6.408, 17.444], [0.821, 3.094, 21.465], [6.584, 3.192, 19.033], [8.6, 6.598, 21.653], [3.315, 4.361, 16.058], [6.067, 3.11, 21.464], [7.483, 1.352, 21.946], [3.346, 10.102, 21.652], [0.922, 10.058, 19.259], [6.109, 1.353, 23.412], [7.557, 1.076, 15.415], [6.363, 10.074, 19.348], [8.92, 8.345, 23.473], [1.892, 4.791, 19.882], [8.595, 3.103, 21.659], [3.669, 8.355, 23.47], [7.395, 1.377, 19.738], [4.816, 3.103, 23.05], [1.897, 8.327, 19.82], [2.23, 1.351, 21.946], [7.348, 8.266, 19.859], [3.669, 1.35, 23.471], [10.231, 8.827, 18.178], [0.818, 10.103, 21.46], [6.11, 8.352, 23.416], [8.79, 8.619, 16.842], [8.843, 4.827, 17.181], [3.669, 4.855, 23.481], [4.818, 6.602, 23.049], [1.19, 6.488, 19.157], [6.069, 10.097, 21.457], [9.247, 1.394, 16.61], [10.462, 3.96, 16.046], [7.16, 4.966, 19.83], [0.825, 6.597, 21.466], [8.782, 3.176, 18.455], [0.86, 1.347, 23.419], [8.592, 10.099, 21.663], [5.489, 2.065, 14.646], [7.905, 3.139, 15.096], [3.238, 6.649, 14.635], [7.346, 4.32, 14.309], [6.778, 4.492, 17.346], [8.885, 9.937, 12.504], [10.115, 10.291, 13.968], [1.78, 3.504, 16.28], [3.283, 6.135, 16.272], [7.342, 9.18, 13.238], [1.97, 1.456, 19.934], [1.653, 3.022, 17.942], [9.694, 7.316, 15.563], [5.052, 8.252, 16.874], [10.216, 2.262, 15.432], [8.647, 1.3, 18.272], [7.838, 7.56, 13.544], [4.881, 6.676, 16.949], [8.309, 5.417, 14.892], [3.76, 8.896, 16.475], [8.06, 6.806, 17.672], [7.647, 4.206, 12.793]]}, "run_times": ["melt and quench of 2 cells with the learned potential PET-MAD, 64 runs (166 atoms): 2,057 to 5,194 s each on 4 vCPUs (AMD EPYC, Intel Xeon).", "r²SCAN relaxation, 127 runs (166 atoms): 99 to 726 s each on 16 vCPUs (AMD EPYC, Intel Xeon).", "HSE06 single point, 4 runs (166 atoms): 439 to 823 s each on 16 vCPUs (AMD EPYC, Intel Xeon)."]}